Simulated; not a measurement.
{"property": "capture of carriers at a defect's level", "host": "Hf₀.₅Zr₀.₅O₂ in hafnia's polar orthorhombic form, with Hf and Zr in alternate (001) planes", "formula": "HfZrO4", "space_group": "Pc", "defect": "La on a site of Hf", "symbol": "La_Hf", "level": "(+2/+1)", "series": ["Capture at the levels of La_Hf in Hf₀.₅Zr₀.₅O₂ in hafnia's polar orthorhombic form, with Hf and Zr in alternate (001) planes", "Capture at the (+2/+1) level of La_Hf in Hf₀.₅Zr₀.₅O₂ in hafnia's polar orthorhombic form, with Hf and Zr in alternate (001) planes, alone and with a neighbouring defect", "Capture at the (+2/+1) level of defects on a site of Hf in Hf₀.₅Zr₀.₅O₂ in hafnia's polar orthorhombic form, with Hf and Zr in alternate (001) planes", "Capture at the (+2/+1) level of La on a cation's site, in several hosts"], "method": "Every value is calculated by DFT, and not measured, in our plane-wave PAW DFT code. Each is under its method's name: the screened hybrid HSE06; DD-r²SCAN, which is r²SCAN with a share of 1/ε∞ = 0.205 of unscreened exact exchange; the middle-range hybrid HISS; or plain r²SCAN, whose gap is too narrow. The cell has 144 sites, on r²SCAN's lattice, with one mean-value k-point and smooth cutoffs centred on 510 eV (HSE06 and HISS) and 540 eV (DD-r²SCAN and r²SCAN). Each charge's start came from a search of many sites, shapes and spins in r²SCAN and HSE06, on an earlier build. HSE06 relaxed those starts. To find two states that a downhill path joins, one charge's structure is then given the other charge and relaxed. Each method relaxed both states at those spins, and followed each along the line through the minima, with closed shells kept unpolarised. Lower electronic states were searched for at both minima's structures, and not at the other points. The points take a looser SCF tolerance than the default, which moved a test's energy by under 0.2 meV. Where the carrier leaves its orbital on the defect, the difference of the two curves is extended as a straight line. Levels have Kumagai and Oba's correction (Phys. Rev. B 89, 195205), and count from that method's own band edges. The ions beyond the cell are added, as a second vibration that a point charge displaces, to the relaxation energies, Huang–Rhys factors, light, barriers and cross-sections. Cross-sections follow Alkauskas, Yan and Van de Walle (Phys. Rev. B 90, 075202), on each method's anharmonic curves. All take HSE06's electron–phonon coupling with the bands within 26 meV of the edge, uncorrected for the cell's charge, and a point charge's Sommerfeld factor at HSE06's harmonic mean mass. That analysis is by our own code. There is no spin–orbit coupling, dispersion term, vibrational entropy or narrowing of the gap by vibrations.", "lab_check": {"result": "This kind missed most of the marks that were set before it was compared with measurements. Only its levels passed. The figures are HSE06's, mostly for Si, Ge and GaN, and no gate oxide or silicon nitride was checked.", "levels": "Passed in HSE06 and DD-r²SCAN, and missed in the other two. 55 of 57 were found, and missed by 0.13 eV on average (10% of the gap), and by up to 0.67. DD-r²SCAN's missed by 0.13, HISS's by 0.18 and r²SCAN's by 0.28. Differences within a host missed by 0.14 eV, which is 90% of their mean size, though those over 0.2 eV had the right sign in 93% of pairs. The only three in oxides (Ga₂O₃ and ZnO) were all about 0.4 eV too shallow (34 to 71% of their depth). HSE06's gaps of GaN and AlN are 8% too narrow, and the other hybrids' 5 to 16% too wide. Oxides' gaps may be further off.", "relaxation_energies": "Missed. 20 were too large by 0.17 eV on average (53% of the measured mean), as an offset and not a factor, and the other hybrids' were larger still. In GaN about 0.07 eV of that comes from how the measured ones are defined. Changes within a host were good to 28%, and those over 0.1 eV had the right sign in 96% of pairs. Ten phonon energies were 37% too low, largely as they leave out the ions beyond the cell.", "light": "Missed. All 16 energies were too low, by 0.45 eV on average (17%; DD-r²SCAN's missed by 12% and HISS's by 11%) and by up to 1.3 in ZnO, though changes over 0.2 eV within a host all had the right sign. Ten widths in GaN were within 11% on average, but their order was unreliable.", "cross_sections": "Missed badly. 30 of 44 got a value. The 16 that release under three times their relaxation energy were off by a median factor of 10, and by up to 10⁵. The other 14 were off by a median factor of about 6,000, and by up to 10¹⁰ or more, nearly all too low, as were all 7 at attractive centres.", "barriers": "Missed. The cross-sections' own had a value for only 11, which missed by 0.02 eV on average, or as much as their size. Of the 16 classical barriers on the curves, 8 were under 0.1 eV, and the rest were 0.12 to 2.3 eV. So a high barrier or a small cross-section here doesn't show that the real capture is slow."}, "known_error": "A random sample, of 69 levels of 25 defects, was repeated in HSE06 in a cell about twice as large, at one k-point. In gaps over 2 eV the levels moved by 0.3% of the gap on average, the relaxation energies by 1.5% of their mean and the barriers by 5% of theirs. In narrower gaps those were 1.3%, 7% and 27%, the last mostly in a few cases. Cross-sections typically moved under twofold, but at worst by over 10⁵ (in Ge). By the later, fuller set of those repeats, about one in nine distances between the minima, and one in seven Huang–Rhys factors, moved by 10% or more. Searching 26 crossings in all coordinates changed their barriers by about 20% of their mean, and lowered 5 by over 0.1 eV. In a small cell, VASP's HSE06 repeated 172 sums of the two relaxation energies to 0.3% of their mean in the wider gaps, and to 0.5% in the narrower. In one more it ended in another electronic state, and was 55% higher. A barrier that rests on an extended curve is rough. Searching 61 defects again, with three times the random moves, found a lower state at 7 of their 183 stable charges (4%).", "definitions": "Q is the mass-weighted distance along the straight line from the higher charge's minimum (x = 0) to the lower's (x = 1). A charge's relaxation energy is its energy at the other's structure above its own minimum. Its phonon energy is from the cell's curvature along Q about that minimum, and its Huang–Rhys factor counts the phonons in its relaxation. A barrier on the curves is the least classical energy at which the two states meet, with the carrier at its band's edge. Tunnelling or a crossing off the line can make a real activation energy far lower, and a repulsive centre's field adds to it. Marcus's is (released − λ)²/4λ, for the mean relaxation energy λ, where the two are within twofold. A capture is inverted if it releases more than the final charge's relaxation energy. Light's energies are vertical ones, between the level and that band's edge. They're given where they lie in the gap and both charges keep the carrier on the defect, and don't show that it glows. A width is at half height, for a Gaussian. It takes one vibration along the line for all those in the cell, and so is narrower than they would give wherever soft and stiff ones both take part. A cross-section is for direct capture by many phonons alone, into one final structure, and is the coefficient over √(3kT/m), with the density-of-states mass. It leaves out capture through excited or hydrogen-like states, other vibrations, Auger capture and light, so a real one can be far larger. The carrier is taken to be in its band, though many oxides trap holes by themselves. A host's atom between the sites, with an empty site beside it, has sometimes just swung aside by about 1 Å, with its bonds whole. A small v is a vacancy.", "notes_with_values_in_HSE06_unless_they_name_another_method": ["In this host HSE06 traps a hole with no defect, about 0.35 eV from its band's edge. So a defect binds one only by as much as its level is deeper than that.", "Some of these results are doubtful; see the notes after them."], "band_gap_eV": {"HSE06": 5.62, "DD-r²SCAN": 6.33, "HISS": 6.49, "r²SCAN": 4.47}, "level_above_valence_band_eV": {"HSE06": 0.41, "DD-r²SCAN": 0.81, "HISS": 0.92, "r²SCAN": -0.26}, "distance_between_the_minima_u½Å": {"HSE06": 3.02, "DD-r²SCAN": 3.18, "HISS": 3.33, "r²SCAN": 2.36}, "longest_move_of_an_atom_Å": {"HSE06": 0.15, "DD-r²SCAN": 0.16, "HISS": 0.17, "r²SCAN": 0.14}, "part_of_each_relaxation_energy_from_ions_beyond_the_cell_eV": 0.29, "states": [{"charge": 2, "net_spin_μB": 3, "structure_in_HSE06": "One La lies on a 7-fold site of Hf, with 8 O at 2.28 to 2.98 Å.", "relaxation_is_a_rough_one_from_an_extended_curve_in": "HSE06, DD-r²SCAN and r²SCAN", "relaxation_energy_eV": {"HSE06": 0.99, "DD-r²SCAN": 1.13, "HISS": 1.29, "r²SCAN": 0.61}, "phonon_energy_meV": {"HSE06": 28, "DD-r²SCAN": 28, "HISS": 28, "r²SCAN": 22}, "Huang_Rhys_factor": {"HSE06": 29.0, "DD-r²SCAN": 34.0, "HISS": 39.0, "r²SCAN": 18.0}}, {"charge": 1, "net_spin_μB": 2, "structure_in_HSE06": "One La lies on a 7-fold site of Hf, with 8 O at 2.29 to 3.04 Å.", "relaxation_energy_eV": {"HSE06": 1.26, "DD-r²SCAN": 1.31, "HISS": 1.41, "r²SCAN": 0.81}, "phonon_energy_meV": {"HSE06": 30, "DD-r²SCAN": 30, "HISS": 30, "r²SCAN": 31}, "Huang_Rhys_factor": {"HSE06": 35.0, "DD-r²SCAN": 38.0, "HISS": 41.0, "r²SCAN": 20.0}}], "electron_capture": {"reaction": "La_Hf(+2) + e⁻ → La_Hf(+1)", "centre": "attractive", "energy_released_eV": {"HSE06": 5.2, "DD-r²SCAN": 5.52, "HISS": 5.57, "r²SCAN": 4.72}, "barrier_rests_on_an_extended_curve_in": "HSE06, DD-r²SCAN, HISS and r²SCAN", "barrier_on_the_curves_eV": {"HSE06": "over 2.5", "DD-r²SCAN": "over 2.5", "HISS": "over 2.5", "r²SCAN": "over 2.5"}, "Marcus's_barrier_eV": {"HSE06": "over 2.5", "DD-r²SCAN": "over 2.5", "HISS": "over 2.5", "r²SCAN": "over 2.5"}, "emitted_light_eV": {"HSE06": 3.95, "DD-r²SCAN": 4.21, "HISS": 4.16, "r²SCAN": 3.91}, "its_width_at_0_K_eV": {"HSE06": 0.55, "DD-r²SCAN": 0.54, "HISS": 0.55, "r²SCAN": 0.43}, "doubts_on_the_cross_section": "In HSE06 the capture releases over three times its relaxation energy, where one vibration gives far too little, and other routes usually take over. The coupling along the line is very weak, as it is where symmetry forbids it, so other vibrations, or a band just past the edge, may carry the capture. An attractive centre often captures much faster through its hydrogen-like states.", "direct_multiphonon_cross_section_at_300_K_cm²": {"HSE06": "under 1e-24", "DD-r²SCAN": "under 1e-24", "HISS": "under 1e-24", "r²SCAN": "under 1e-24"}, "in_HSE06": {"coupling_eV_per_u½Å": 0.0036, "coupling_taken_at": "La_Hf(+2)", "Sommerfeld_factor_at_300_K": 18.0}}, "hole_capture": {"reaction": "La_Hf(+1) + h⁺ → La_Hf(+2)", "centre": "repulsive", "energy_released_eV": {"HSE06": 0.41, "DD-r²SCAN": 0.81, "HISS": 0.92, "r²SCAN": -0.26}, "barrier_rests_on_an_extended_curve_in": "DD-r²SCAN and r²SCAN", "barrier_on_the_curves_eV": {"DD-r²SCAN": 0.03, "HISS": 0.03}, "Marcus's_barrier_eV": {"HSE06": 0.11, "DD-r²SCAN": 0.03, "HISS": 0.03, "r²SCAN": 0.33}, "absorbed_light_that_frees_the_carrier_eV": {"HSE06": 1.67, "DD-r²SCAN": 2.12, "HISS": 2.33, "r²SCAN": 0.55}, "direct_multiphonon_cross_section_at_300_K_cm²": {"HSE06": 9.6e-18, "DD-r²SCAN": 1.9e-16, "HISS": 1.6e-16, "r²SCAN": 4.5e-22}, "its_range_among_the_hybrids_in_decades": 1.3, "in_HSE06": {"coupling_eV_per_u½Å": 0.03, "coupling_taken_at": "La_Hf(+2)", "Sommerfeld_factor_at_300_K": 0.016, "coefficient_at_300_K_cm³_per_s": 7.1e-11, "cross_section_cm²": {"150 K": 7.1e-19, "450 K": 3.4e-17}, "its_activation_energy_near_300_K_eV": 0.09}}, "agreement_between_methods": {"the_level_lies": {"in the gap's lower half": "HSE06, DD-r²SCAN and HISS", "outside the gap": "r²SCAN"}, "the_lower_barrier_on_the_curves_is": {"the hole's": "HSE06, DD-r²SCAN, HISS and r²SCAN"}, "the_electron's_capture_is": {"inverted": "HSE06, DD-r²SCAN, HISS and r²SCAN"}, "the_hole's_capture_is": {"not inverted": "HSE06, DD-r²SCAN, HISS and r²SCAN"}, "range_of_λ_among_the_hybrids_as_percent_of_its_mean": 18}, "atoms_in_HSE06": {"orbital_that_takes_the_carrier": "By Löwdin's projections at x = 0.5 and one k-point, which can make like atoms differ, it has 59% on O10 (mostly p) and 12% on O6 (mostly p), and 13% on the half of the atoms that is furthest from the defect.", "columns": "atom | place at x = 0, in Å from the defect's middle | move to x = 1, in Å | moments at x = 0 and 1, in μB | Bader charges likewise", "nearest_atoms": ["La1 | 0.00 0.00 0.00 | 0.01 0.00 -0.02 | 0.08 0.07 | 2.21 2.20", "O1 | -1.40 -1.22 1.33 | -0.01 0.01 -0.01 | 0.01 0.01 | -1.36 -1.36", "O2 | -0.83 2.01 -0.79 | -0.01 0.01 0.00 | 0.50 0.50 | -1.04 -1.04", "O3 | 1.24 -1.54 -1.36 | 0.01 0.00 0.00 | 0.01 0.00 | -1.38 -1.38", "O4 | 1.37 -1.51 1.28 | 0.00 0.01 0.02 | 0.02 0.02 | -1.36 -1.36", "O5 | -1.60 -1.19 -1.35 | -0.01 -0.01 -0.01 | 0.00 0.00 | -1.37 -1.38", "O6 | 0.69 0.93 2.14 | -0.02 0.04 -0.12 | 0.14 0.00 | -1.27 -1.35", "O7 | 2.13 0.97 -0.81 | 0.01 0.01 -0.02 | 0.31 0.33 | -1.18 -1.17", "Zr1 | 2.44 -0.15 2.47 | -0.05 0.07 0.09 | 0.00 0.00 | 2.73 2.74", "O8 | 3.98 -1.14 1.23 | -0.01 0.02 0.01 | 0.00 0.00 | -1.38 -1.38", "O9 | -0.81 1.57 4.38 | -0.03 0.01 -0.02 | 0.03 0.00 | -1.36 -1.38", "O10 | 1.82 0.94 4.32 | 0.03 -0.07 0.12 | 0.71 0.00 | -0.90 -1.37", "Hf1 | -0.01 -0.17 5.05 | 0.07 0.06 -0.01 | 0.00 0.00 | 2.78 2.79", "O11 | 4.38 1.57 4.31 | 0.05 0.00 0.00 | 0.03 0.00 | -1.36 -1.38", "Hf2 | 2.74 2.73 5.07 | -0.05 -0.14 -0.02 | 0.01 0.00 | 2.78 2.78", "O12 | -1.33 -1.12 6.33 | 0.01 0.01 -0.01 | 0.00 0.00 | -1.37 -1.38", "O13 | 3.96 3.97 6.30 | -0.01 -0.02 0.00 | 0.00 0.00 | -1.38 -1.38"]}, "curves_in_HSE06": {"columns": "x | Q in u½Å | the cell's energy in eV above its own minimum, of La_Hf(+2) | of La_Hf(+1). Brackets mark a point that the curve leaves out, as one charge's electrons are changing their state there or before it, and a dash one that wasn't obtained.", "points": ["-1.72 | -5.19 | 2.602 | –", "-1.27 | -3.83 | 1.403 | –", "-0.84 | -2.53 | 0.605 | –", "-0.42 | -1.26 | 0.149 | (1.352)", "0.00 | 0.00 | 0.000 | 0.971", "0.25 | 0.76 | 0.051 | 0.551", "0.50 | 1.51 | 0.196 | 0.247", "0.75 | 2.27 | 0.413 | 0.062", "1.00 | 3.02 | (0.587) | 0.000", "1.38 | 4.16 | (0.727) | 0.144", "1.76 | 5.33 | (1.161) | 0.607", "2.15 | 6.51 | (1.930) | 1.407", "2.56 | 7.72 | (3.096) | 2.608"]}, "host_crystal": {"primitive_cell_Å": ["0.0000 5.0511 0.0000", "-0.0077 0.0000 5.0781", "5.2654 0.0000 -0.0080"], "supercell_matrix": [[-2, 1, -1], [1, -2, -1], [-1, -2, 1]], "nearest_image_Å": 12.5, "means_over_directions_in_r²SCAN": {"optical_permittivity": 4.88, "static_permittivity": 23.6, "mean_longitudinal_optical_phonon_meV": 83}, "masses_of_one_band_and_valley_in_HSE06": {"electron": {"density_of_states": 1.8, "harmonic_mean": 1.8}, "hole": {"density_of_states": 2.5, "harmonic_mean": 1.7}}}, "notes_on_the_results": {"notes_with_values_in_HSE06_unless_they_name_another_method": ["The search for starts, in HSE06 or r²SCAN, met a state well under its own lowest La_Hf(+2), at this charge or another, in which the host had rearranged further or another defect had formed. That state wasn't taken as a start.", "In the search for starts La_Hf(+2) had another spin within 0.1 eV, so its spin is undecided.", "The search for starts, in HSE06 or r²SCAN, met a state well under its own lowest La_Hf(+1), at this charge or another, in which the host had rearranged further or another defect had formed. That state wasn't taken as a start.", "When the lowest La_Hf(+2) was given an electron, it relaxed to a state 0.13 eV above the lowest La_Hf(+1).", "In r²SCAN the level lies outside the gap, so one of the two charges would give up its carrier to a band.", "With no defect, this host traps two holes in HSE06 as an O–O bond, and this level is little deeper than that, if at all. "]}, "run_times": ["HSE06 relaxation and search for lower electronic states in our DFT code, 4 runs (144 atoms): 34 to 61 s each on one H100.", "HSE06 in our DFT code: both charges' relaxations, the points of both curves, and the searches for lower electronic states (144 atoms): 287 s on one H100.", "HSE06 relaxation of the perfect supercell, and band edges in the primitive cell, in our DFT code (144 atoms): 24 s on one H200.", "HSE06 electron–phonon couplings with the band edges in our DFT code (144 atoms): 108 s on one H100.", "DD-r²SCAN in our DFT code: both charges' relaxations, the points of both curves, and the searches for lower electronic states (144 atoms): 362 s on one H100.", "DD-r²SCAN relaxation of the perfect supercell, and band edges in the primitive cell, in our DFT code (144 atoms): 24 s on one H200.", "HISS in our DFT code: both charges' relaxations, the points of both curves, and the searches for lower electronic states (144 atoms): 345 s on one H100.", "HISS relaxation of the perfect supercell, and band edges in the primitive cell, in our DFT code (144 atoms): 34 s on one H200.", "r²SCAN in our DFT code: both charges' relaxations, the points of both curves, and the searches for lower electronic states (144 atoms): 1,409 s on 32 vCPUs (AMD EPYC 9755).", "r²SCAN relaxation of the perfect supercell, and band edges in the primitive cell, in our DFT code (144 atoms): 17 s on 32 vCPUs (AMD EPYC)."]}